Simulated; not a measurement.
{"formula": "FePd4In", "space_group": "C2/m", "property": "relaxed structure and formation energy", "method": {"name": "r²SCAN", "program": "dft", "known_error": "On magnetic metals in our tests, it missed measured formation enthalpies by 0.08 eV per atom and volumes by 2% on average. Its competing phases and elements may have used any of our builds. Put on one zero, their energies agreed within 0.13 meV per atom in nine of ten, but about one magnetic run in fifty ended in another state."}, "notes": ["A learned potential took the relaxation's first steps, and DFT finished it. No distortion of lower symmetry was looked for, except any that an order of spins or orbitals brings, so the crystal may be unstable against one.", "The hull is built from a list of measured and predicted phases of these elements, in the same method. Most of those were relaxed by a learned potential and then loosely by DFT, which in a few left the potential's cell as it was.", "In our tests the cohesive energies of 22 transition metals missed by 0.4 eV per atom on average, and a compound carries its elements' errors in proportion.", "The states at the Fermi level are averaged over about 0.1 eV.", "A label such as Pd1 counts that element's sites, in the structure's order.", "Our list of phases has no other structure of this formula, so none was compared.", "r²SCAN puts the magnetic metals Cr, Fe and Co too low in energy beside many of their compounds, so one that has been made can seem unstable, most of all where that element is among its competing phases. In our tests, the formation energies of CoSb, Co₂P, Zr₂Co, HfCo₂, FeGe, FeSi and Cr₃Si lay about 0.1 to 0.2 eV per atom above measured ones, but those of Pt's alloys with Cr or Fe (CrPt₃, FePt, FePt₃ and Fe₃Pt) lay about as far below.", "r²SCAN can give a metal moments that are too large, or that the real one lacks, and can choose the wrong order."], "structure": {"cell": {"a": 4.711, "b": 8.596, "c": 4.686, "beta": 104.01}, "sites": [["Fe", "2a", 0, 0, 0], ["Pd", "4g", 0, 0.3352, 0], ["Pd", "4h", 0, 0.1603, 0.5], ["In", "2d", 0, 0.5, 0.5]], "relaxed_in": "r²SCAN", "before_relaxation": {"source": "a calculated one from the Alexandria database", "space_group": "C2/m", "cell": {"a": 4.775, "b": 8.617, "c": 4.756, "beta": 105.62}, "sites": [["Fe", "2a", 0, 0, 0], ["Pd", "4g", 0, 0.3346, 0], ["Pd", "4h", 0, 0.1608, 0.5], ["In", "2d", 0, 0.5, 0.5]]}}, "values": {"formation_energy_eV_per_atom": -0.302, "energy_above_hull_meV_per_atom": 75, "cohesive_energy_eV_per_atom": 4.21, "band_gap_eV": 0.0, "states_at_fermi_level_per_eV_per_atom": 0.53, "unenhanced_sommerfeld_coefficient_mJ_per_K2_per_mol_of_atoms": 1.26, "density_g_per_cm3": 10.76, "volume_Å3_per_atom": 15.34, "magnetic_order": "ferromagnetic", "kind_of_order_is_decided_in_this_method": true, "net_moment_μB_per_formula_unit": 3.78, "dimensions_of_bonding": 3, "is_polar": false, "nearest_neighbours_Å": {"Fe–Pd": 2.72, "Pd–In": 2.73}, "neighbours": {"Fe": "10 Pd (4 at 2.72, 4 at 2.75 and 2 at 2.88 Å) and 2 In at 2.89 Å [cuboctahedron]", "Pd1": "2 In at 2.74 Å, 3 Fe (2 at 2.75 and 1 at 2.88 Å) and 7 Pd at 2.77 to 2.89 Å [cuboctahedron]", "Pd2": "2 Fe at 2.72 Å, 3 In (2 at 2.73 and 1 at 2.92 Å) and 7 Pd at 2.76 to 2.89 Å [cuboctahedron]", "In": "10 Pd (4 at 2.73, 4 at 2.74 and 2 at 2.92 Å) and 2 Fe at 2.89 Å [cuboctahedron]"}, "lowest_mixture_of_other_formulas": [{"formula": "Pd3In", "space_group": "I4/mmm", "share_of_atoms": 0.667, "formation_energy_eV_per_atom": -0.503, "structure_is_from": "the Materials Project"}, {"formula": "FePd2", "space_group": "I4/mmm", "share_of_atoms": 0.2, "formation_energy_eV_per_atom": -0.161, "structure_is_from": "Alexandria"}, {"formula": "Fe3Pd", "space_group": "P4/nmm", "share_of_atoms": 0.133, "formation_energy_eV_per_atom": -0.07, "structure_is_from": "our own calculations"}], "energy_above_that_mixture_meV_per_atom": 75}, "notes_on_the_results": {"notes": ["The formation energy is relative to ferromagnetic bcc Fe, fcc Pd (ferromagnetic in r²SCAN, unlike the real metal; the moments lower that metal by about 10 meV per Pd atom) and tetragonal In."]}, "run_times": {"relaxation_and_ground_state": ["The learned potential PET-OMat, first guess at the structure, which DFT may not use (6 atoms): 7 s on 4 vCPUs (AMD EPYC).", "r²SCAN single point, 3 runs (6 atoms): from 12 s (96 k-points, spin-polarised) to 20 s (320 k-points, spin-polarised, light settings) on 4 vCPUs (AMD EPYC), summing to 44 s.", "r²SCAN single point, 9 runs (spin-polarised): from 9 s (12 atoms, 160 k-points, light settings) to 32 s (12 atoms, 540 k-points) on 16 vCPUs (AMD EPYC), summing to 2.6 min.", "r²SCAN relaxation, 3 runs (spin-polarised): from 14 s (6 atoms, 432 k-points, 6 steps) to 62 s (12 atoms, 540 k-points, 5 steps) on 16 vCPUs (AMD EPYC), summing to 1.9 min.", "r²SCAN single point with band energies (6 atoms, 972 k-points, bands at 654 k-points, spin-polarised): 36 s on 16 vCPUs (AMD EPYC).", "Together these used 86 vCPU-minutes."]}}